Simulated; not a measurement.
{"formula": "NaMn3O8", "space_group": "C2/m", "property": "band gap", "method": {"name": "HSE06, without phonons or spin–orbit coupling", "program": "The DFT code, with its own PAW data", "known_error": "In our tests on 44 magnetic insulators of 3d metals, HSE06 missed the measured gap, mostly an edge of absorption, by 0.7 eV on average, and was usually too wide."}, "notes": ["HSE06 can hold up moments and open a false gap in a compound that is really a metal, as many with one d electron or a mixed valence are.", "The remaining notes are on the crystal's structure and ground state.", "r²SCAN+U can choose the wrong magnetic order, or give one to a crystal that really has none."], "caution": "The crystal's structure or ground state is in some doubt; see the notes after the results.", "structure": {"cell": {"a": 7.994, "b": 5.431, "c": 6.849, "beta": 93.48}, "sites": [["Na", "2a", 0, 0, 0], ["Mn", "2c", 0, 0, 0.5], ["Mn", "4i", 0.3753, 0, 0.7221], ["O", "4i", 0.237, 0, 0.5252], ["O", "4i", 0.2883, 0, 0.9252], ["O", "8j", 0.0076, 0.2425, 0.2977]], "relaxed_in": "r²SCAN+U (U = 1.7 eV on Mn)", "starting_structure": "a guess, made by putting other elements into another crystal's structure, and relaxing or resizing it with learned potentials"}, "values": {"band_gap_eV": 0.59, "gap_type": null, "least_direct_gap_eV": null, "sizes_of_the_largest_moments_within_atomic_spheres_μB": {"Mn": 2.96, "O": 0.34}}, "ground_state": {"method": "r²SCAN+U", "program": "dft", "energy_above_hull_meV_per_atom": 251, "band_gap_eV": 0.0, "magnetic_order": "ferromagnetic", "kind_of_order_is_decided_in_this_method": false}, "notes_on_the_results": {"notes": ["By itself the majority spin has a gap of 0.59 eV, and the minority spin one of 3.34.", "The band edges were sought over the whole zone, but the least direct gap wasn't.", "HSE06's state is the lowest that the DFT code found in a search among other orbitals, spin states and valences, in the ground state's cell and magnetic order.", "It lies 1.4 meV per atom below the state that HSE06 reaches without a search, which over the whole zone has no gap, or one under 0.05 eV.", "So the result hangs on a very small difference in energy.", "Atoms of O whose moments are alike in size in r²SCAN+U, at about 0.14 μB, have from 0.10 to 0.34 μB in it.", "Its electrons have less symmetry than the structure, which wasn't relaxed in that state.", "A distortion would probably widen the gap.", "The search can miss a lower state, and doesn't try orders of the charges or orbitals that need a larger cell.", "The gap is from a k-mesh of 108 points, and changes by under 1% on one of 256.", "The structure was relaxed as a metal's, since r²SCAN+U leaves it no gap.", "The remaining notes are on the crystal's structure and ground state.", "The magnetic order is undecided, since the lowest states are too close to rank with confidence.", "The ground state's Fermi level lies about 0.5 eV below a gap of about 0.4 eV, with 1 hole between them for every 12 atoms.", "The crystal comes out as a metal with its U, which suits insulators: a U favours moments, and an order of charges or orbitals that would open a gap can be missed."]}, "run_times": {"this_property": ["HSE06 single point (12 atoms, 108 k-points, spin-polarised): 93 s on 16 vCPUs (Intel Xeon).", "HSE06 search for a lower state of the electrons (12 atoms, 108 k-points, spin-polarised): 20 min on 16 vCPUs (Intel Xeon).", "HSE06 single point with a search for the band edges (12 atoms, 108 k-points, spin-polarised): 99 s on 16 vCPUs (Intel Xeon).", "HSE06 single point with a search for the band edges, on a denser k-mesh (12 atoms, 256 k-points, spin-polarised): 4.5 min on 16 vCPUs (Intel Xeon).", "HSE06 single point, repeated for the band edges of the state without a search (12 atoms, 108 k-points, spin-polarised): 98 s on 16 vCPUs (Intel Xeon).", "HSE06 single point for the band edges of the state without a search (12 atoms, 108 k-points, spin-polarised): 99 s on 16 vCPUs (Intel Xeon).", "Together these used 8.4 vCPU-hours."]}}